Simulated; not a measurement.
{"formula": "Fe2As", "space_group": "P4/nmm", "property": "relaxed structure and ground state", "method": {"name": "PBE+D3", "program": "dft", "in_general": "The crystal is relaxed with density functional theory in a plane-wave PAW code, using PBE+D3, with spin. That is PBE, a GGA functional, with the D3(BJ) correction for dispersion forces. DFT starts from a learned potential's guess (PET-MAD or PET-OMat) where that lies near the starting structure, and from the starting structure too where the guess goes far. A few collinear magnetic orders are tried wherever a moment survives, and the relaxation keeps the starting symmetry unless such an order lowers it. All this is at 0 K, for perfectly ordered crystals, without zero-point energy, spin–orbit coupling or a Hubbard U."}, "values": {"volume_Å3_per_atom": 12.32, "density_g_per_cm3": 8.39, "formation_energy_eV_per_atom": -0.12, "band_gap_eV": 0.0, "magnetic_order": "antiferromagnetic", "net_spin_moment_μB_per_formula_unit": 0.0, "largest_atomic_spin_moment_μB": 2.03}, "structure": {"origin_choice": 2, "cell": {"a": 3.561, "c": 5.829}, "sites": [["Fe", "2a", 0.75, 0.25, 0], ["Fe", "2c", 0.25, 0.25, 0.3304], ["As", "2c", 0.25, 0.25, 0.7312]], "relaxed_in": "PBE+D3", "starting_structure": "a measured one from the Crystallography Open Database", "before_relaxation": {"space_group": "P4/nmm", "origin_choice": 2, "cell": {"a": 3.627, "c": 5.973}, "sites": [["Fe", "2a", 0.75, 0.25, 0], ["Fe", "2c", 0.25, 0.25, 0.33], ["As", "2c", 0.25, 0.25, 0.735]]}}, "measured": ["Measured at an unlisted temperature: a = 3.627 Å and c = 5.973 Å (Arkiv foer Kemi, Mineralogi och Geologi, B 12, 1, 1935; COD 1011298). Cells that old were often given in kX units, and so may be 0.2% too short. The relaxed volume is 5.9% smaller. In the measured cell, the relaxed fractional coordinates put every atom within 0.03 Å of its measured place."], "notes_on_the_results": {"notes": ["Relaxed Fe₂As: space group P4/nmm, 6 atoms in the primitive cell, 12.32 Å³ per atom, 8.39 g/cm³", "Neighbours: Fe1 has 4 As at 2.37 Å and 8 Fe (4 at 2.52 and 4 at 2.62 Å) [FeAs₄ tetrahedron, angles 97 to 116°]. Fe2 has 5 As (1 at 2.34 and 4 at 2.54 Å) and 4 Fe at 2.62 Å. As has 9 Fe (1 at 2.34, 4 at 2.37 and 4 at 2.54 Å).", "DFT ends in this structure both from the starting structure and from a learned potential's guess.", "Formation energy: −0.120 eV per atom, from ferromagnetic bcc Fe (space group Im-3m) and grey As (space group R-3m).", "Magnetism: antiferromagnetic, with no net moment. Spins are parallel out to 2.62 Å, and opposed in all of the Fe2–Fe2 pairs at 3.20 Å and in none of the Fe1–Fe1 pairs at 3.56 Å. The spins form (001) layers 2.0 Å apart, three up and three down. The moments within atomic spheres, whose radii are about 0.4 of each atom's shortest bond and so grow with it, are Fe1 ±1.26, Fe2 ±2.03 μB.", "This is the lowest state found from 18 collinear starts. On the structure relaxed from parallel spins, rougher runs with fewer k-points give the states these energies in meV per Fe, by the share of pairs that are opposed: this order (none of Fe1–Fe1 at 2.54 Å, none of Fe1–Fe2 at 2.59 Å and all of Fe2–Fe2 at 3.27 Å), −9.3; parallel, 0; half of Fe1–Fe1 at 2.54 Å, 1/4 of Fe1–Fe2 at 2.59 Å and half of Fe2–Fe2 at 3.27 Å, +48; all of Fe1–Fe1 at 2.54 Å, half of Fe1–Fe2 at 2.59 Å and none of Fe2–Fe2 at 3.27 Å (0.6 to 2.0 μB on Fe), +121. With each relaxed and with the full k-points, this state lies 12.7 meV per Fe below parallel spins. The list leaves out further states, from +49 up.", "Band gap (PBE+D3): none, so it is a metal. The density of states at the Fermi level, averaged over about 0.1 eV, is 0.95 per eV per atom."]}, "run_times": {"this_calculation": ["PBE+D3 single point, 22 runs: from 5 s (6 atoms, 128 k-points, spin-polarised) to 45 s (12 atoms, 588 k-points, spin-polarised) on 4 vCPUs, summing to 5.7 min.", "PBE+D3 relaxation, 3 runs (6 atoms, spin-polarised): from 6 s (192 k-points, 5 steps) to 40 s (432 k-points, 8 steps) on 4 vCPUs (Intel Xeon), summing to 57 s.", "PBE+D3 relaxation, 3 runs (12 atoms, 256 k-points, spin-polarised): from 8 s (7 steps) to 15 s (10 steps) on 16 vCPUs (AMD EPYC), summing to 32 s.", "PBE+D3 single point, 4 runs (spin-polarised, light settings): from 18 s to 95 s (both of those: 6 atoms, 392 k-points) on 4 vCPUs (Intel Xeon), summing to 3.3 min.", "PBE+D3 single point, 4 runs (spin-polarised, light settings): from 31 s (6 atoms, 392 k-points) to 1.7 min (12 atoms, 250 k-points) on 16 vCPUs, summing to 4.6 min.", "PBE+D3 single point, with its SCF unconverged (12 atoms, 216 k-points, spin-polarised, light settings): 97 s on 4 vCPUs (Intel Xeon).", "PBE+D3 single point with band energies (12 atoms, 588 k-points, bands at 149 k-points, spin-polarised): 12 s on 16 vCPUs (AMD EPYC).", "s-dftd3, D3 dispersion energies at several volumes (6 atoms): 1 s on 4 vCPUs (AMD EPYC).", "Together these used 2.2 vCPU-hours."]}}